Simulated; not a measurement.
{"formula": "Na7U5Si4O24", "space_group": "P-1", "property": "Bader charges", "method": {"name": "r²SCAN+U (U = 1 eV on uranium), with Bader's analysis of the density", "program": "our DFT code", "known_error": "In our tests on over 100 crystals, our DFT code's and VASP's mean charges of an element differed by 0.01 e in the median, and by about 0.3 e at most, in perchlorates, where our DFT code's match a calculation with all the electrons."}, "notes": ["Sites are numbered by element in the order of the structure's list, and are given only where an element's atoms differ by 0.05 e or more.", "A Bader charge is not an oxidation state: in a salt it's usually smaller, and in an alloy it also counts how the atoms share the space.", "Our own script averages the atoms' charges, and gives any maximum of the density on a bond between two like atoms of a non-metal or metalloid to those atoms.", "The values leave out spin–orbit coupling.", "The remaining notes are on the crystal's structure and ground state.", "The ground state's moments on uranium are the spins alone, without the orbital moments that spin–orbit coupling brings. The real moments on uranium, and their order, may be quite different, or they may vanish.", "In our tests on UO₂, CeO₂ and CeF₃, the gap in r²SCAN+U was about 1 to 3 eV too narrow (against the measured gaps in Chen and Kaltsoyannis, J. Phys. Chem. C 126, 11426, 2022; Lukens et al., Chemical Science, 2023; and Itoh et al., Journal of Luminescence, 2009).", "With spin–orbit coupling a gap in r²SCAN+U is usually too narrow, so it needn't be nearer the real one than the gap without.", "r²SCAN+U can choose the wrong magnetic order, or give one to a crystal that really has none."], "caution": "The crystal's structure or ground state is in some doubt; see the notes after the results.", "structure": {"cell": {"a": 6.837, "b": 6.971, "c": 11.849, "alpha": 95.43, "beta": 98.19, "gamma": 91.05}, "sites": [["Na", "1a", 0, 0, 0], ["Na", "2i", 0.2388, 0.4776, 0.0219], ["Na", "2i", 0.2367, 0.5032, 0.5576], ["Na", "2i", 0.2452, 0.011, 0.5503], ["U", "1d", 0.5, 0, 0], ["U", "2i", 0.0512, 0.71, 0.2699], ["U", "2i", 0.328, 0.2156, 0.2835], ["Si", "2i", 0.1504, 0.8062, 0.761], ["Si", "2i", 0.4947, 0.2804, 0.7697], ["O", "2i", -0.0014, 0.3796, 0.2485], ["O", "2i", 0.0077, 0.04, 0.2895], ["O", "2i", 0.0086, 0.7045, 0.1055], ["O", "2i", 0.0927, 0.7164, 0.4339], ["O", "2i", 0.2394, 0.8739, 0.8953], ["O", "2i", 0.2752, 0.2868, 0.7033], ["O", "2i", 0.3109, 0.1493, 0.1067], ["O", "2i", 0.3339, 0.7776, 0.6898], ["O", "2i", 0.3522, 0.2614, 0.444], ["O", "2i", 0.368, 0.5289, 0.2395], ["O", "2i", 0.3811, 0.894, 0.2865], ["O", "2i", 0.4937, 0.2563, 0.9071]], "relaxed_in": "r²SCAN+U (U = 1 eV on uranium)", "starting_structure": "a calculated one from the Materials Project"}, "values": {"mean_charges_e": {"Na": 0.9, "U": 2.88, "Si": 3.31, "O": -1.41}, "charges_of_unlike_sites_e": {"U1": 2.93, "U2": 2.85, "U3": 2.9, "O1": -1.55, "O2": -1.54, "O3": -1.19, "O4": -1.19, "O5": -1.48, "O6": -1.58, "O7": -1.19, "O8": -1.56, "O9": -1.12, "O10": -1.54, "O11": -1.53, "O12": -1.5}, "mean_basin_volumes_Å3": {"Na": 9.2, "U": 15.4, "Si": 2.8, "O": 16.8}}, "ground_state": {"method": "r²SCAN+U", "program": "our DFT code", "energy_above_hull_meV_per_atom": 0, "magnetic_order": "ferrimagnetic", "kind_of_order_is_decided_in_this_method": false}, "notes_on_the_results": {"notes": ["The remaining notes are on the crystal's structure and ground state.", "The magnetic order is undecided, since the lowest states are too close to rank with confidence.", "The ground state's band edges weren't searched for again with spin–orbit coupling, so its gap with that may be too wide."]}, "run_times": {"this_property": ["Our DFT code, r²SCAN+U single point with Bader charges (40 atoms, 96 k-points, spin-polarised): 3.0 min on 16 vCPUs (AMD EPYC)."]}}